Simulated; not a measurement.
{"formula": "CoCu2Al3", "space_group": "P4/mmm", "property": "plasma frequency and Fermi velocity", "method": {"name": "r²SCAN", "program": "The DFT code and BoltzTraP2 26.3.1", "known_error": "In our tests on 28 metals, its plasma frequencies missed the measured ones by 13% in the median and were mostly too high, most of all in the magnets Fe and FeSn, at 1.7 and 2.6 times the measured."}, "notes": ["BoltzTraP2 interpolated the bands from 612 irreducible k-points. The sums over the Fermi surface are at 300 K, without spin–orbit coupling. The plasma frequency is Drude's, unscreened. All electrons are taken to have one mean free path λ, which isn't calculated. Correlations that make electrons heavier are left out.", "These are the figures of the magnetic order that is given, and can change much with that order.", "The remaining notes are on the crystal's structure and ground state.", "r²SCAN puts the magnetic metals Cr, Fe and Co too low in energy beside many of their compounds, so one that has been made can seem unstable, most of all where that element is among its competing phases.", "r²SCAN can give a metal moments that are too large, or that the real one lacks, and can choose the wrong order."], "structure": {"cell": {"a": 2.915, "c": 8.758}, "sites": [["Co", "1a", 0, 0, 0], ["Cu", "2g", 0, 0, 0.3277], ["Al", "1d", 0.5, 0.5, 0.5], ["Al", "2h", 0.5, 0.5, 0.1538]], "relaxed_in": "r²SCAN", "starting_structure": "a calculated one from the Alexandria database"}, "values": {"plasma_frequency_eV": 5.99, "rms_fermi_velocity_1e5_m_per_s": 10.2, "resistivity_times_mean_free_path_1e-16_ohm_m2": 14.5, "lowest_plasma_frequency_eV": 5.11, "highest_plasma_frequency_eV": 6.38, "resistivity_times_mean_free_path_along_best_axis_1e-16_ohm_m2": 12.9, "resistivity_times_mean_free_path_along_worst_axis_1e-16_ohm_m2": 19.6, "spin_polarisation_of_current_percent": 29}, "ground_state": {"method": "r²SCAN", "program": "dft", "energy_above_hull_meV_per_atom": 3, "magnetic_order": "ferromagnetic"}, "notes_on_the_results": {"notes": ["The plasma frequency is 6.38 eV in the ab plane and 5.11 along c, with a root mean square of 5.99.", "The resistivity times λ is 12.9 × 10⁻¹⁶ Ω m² in the ab plane and 19.6 along c, with a harmonic mean of 14.5.", "The mean plasma frequency is 4.82 eV for the majority spin and 3.56 eV for the minority spin, which add in squares. In these sums the two spins have 0.10 and 0.06 states per eV and atom, with root-mean-square velocities of 10.4 and 10.0 × 10⁵ m/s. With one relaxation time, the current's spin polarisation is 29%, in favour of the majority spin."]}, "run_times": {"this_property": ["r²SCAN single point with band energies (6 atoms, 1,152 k-points, bands at 105 k-points, spin-polarised): 18 s on 4 vCPUs (AMD EPYC).", "r²SCAN single point with band energies, 4 runs (6 atoms, 1,152 k-points, spin-polarised): from 11 s to 20 s (both of those: bands at 320 k-points) on 16 vCPUs, summing to 55 s.", "BoltzTraP2, band interpolation and Boltzmann transport, 3 runs (6 atoms): from 10 s (8 bands, 266 irreducible k-points) to 15 s (8 bands, 612 irreducible k-points) on 4 vCPUs (AMD EPYC), summing to 39 s.", "Together these used 18 vCPU-minutes."]}}